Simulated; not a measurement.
{"formula": "BeSiP2", "space_group": "I-42d", "property": "point defect", "of": {"defect": "interstitial P"}, "method": {"name": "r²SCAN supercell at one k-point, searched from several starting structures in PBEsol, corrected for its size, and set against HSE06's band edges", "program": "VASP 6.6.1, with our DFT code for the band edges and the permittivity, and pydefect 0.10.1 for the correction"}, "notes": ["Charges from +3 to −3 were calculated, in a supercell of 48 atoms whose images lie 9.6 Å apart. There, at one mean-value k-point, away from Γ, VASP relaxed 23 defect structures with PBEsol, and then, with r²SCAN, the best at each charge that the defect held. A relaxation stops, often at its first step in the second functional, once it is predicted to gain under 4 meV more in the first or 8 meV in the second, and that gain is counted. One that runs out of steps may have up to 50 meV left. The size correction (after Kumagai and Oba) uses a static permittivity of 9.7 to 10.1 by axis.", "The remaining notes are on the crystal's structure and ground state.", "The gap in r²SCAN is typically 20 to 30% too narrow, by our tests."], "caution": "Some of these results are doubtful; see the notes after them.", "structure": {"cell": {"a": 5.117, "c": 10.201}, "sites": [["Be", "4a", 0, 0, 0], ["Si", "4b", 0, 0, 0.5], ["P", "8d", 0.2367, 0.25, 0.125]], "relaxed_in": "r²SCAN", "starting_structure": "a calculated one from the Alexandria database"}, "values": {"host_band_gap_eV": 1.87, "stable_charges": [1, -1], "further_charges_may_be_stable": true, "transition_levels": [{"charges": "+1/-1", "above_valence_band_eV": 1.29, "below_conduction_band_eV": 0.59}], "formation_energy_with_fermi_level_at_valence_band_top_eV": {"+3": 3.44, "+2": 3.12, "+1": 2.95, "0": 4.3, "-1": 5.52}, "formation_energy_with_fermi_level_in_mid_gap_eV": 3.88, "growth_for_these_energies": {"favours_the_defect": "most", "chemical_potentials_from_elements_at_0_K_eV": {"P": 0.0}, "in_equilibrium_with": ["elemental P"]}, "opposite_growth": {"chemical_potentials_from_elements_at_0_K_eV": {"P": -0.91}, "in_equilibrium_with": ["elemental Be", "elemental Si"], "adds_to_formation_energy_eV": 0.91}, "capture_of_a_carrier": {"charge_before": -1, "captures": "hole", "zero_phonon_line_eV": 1.22, "relaxation_energy_eV": 0.19, "mean_phonon_energy_meV": 48, "huang_rhys_factor": 3.9, "classical_barrier_to_nonradiative_capture_eV": 1.45, "emission_peak_if_radiative_eV": 1.04, "emission_width_at_300_K_eV": 0.26}}, "ground_state": {"method": "r²SCAN", "program": "our DFT code", "energy_above_hull_meV_per_atom": 0, "magnetic_order": "none"}, "notes_on_the_results": {"notes": ["Aligned by the mean electrostatic potential, HSE06's valence-band top lies 0.33 eV below r²SCAN's, and its conduction-band bottom 0.07 eV above r²SCAN's, whose gap is 1.47 eV with the supercell's settings. Unless it is said below, a deep level stays put while those edges move, so its depth changes by that edge's shift.", "The level (+1/−1) takes more than one electron at once, but there the charge 0 lies 0.06 eV higher, so near that a negative U isn't shown.", "At a charge of −1, it has 2 Si at 2.09 to 2.37 Å, 1 P at 2.12 Å and 1 Be at 2.54 Å, and one P atom has moved 0.8 Å away from it. At a charge of +1, it has 1 Be at 1.98 Å and 2 P at 2.15 to 2.20 Å, and one Be atom has moved 0.9 Å away from it.", "At a charge of +3 it or the atoms near it can rearrange, but the best such structure that was found misses being stable by 0.49 eV where it comes nearest: it has 2 Be at 2.18 to 2.21 Å, 4 P at 2.21 to 2.63 Å and 2 Si at 2.59 Å.", "At a charge of −1 the defect can capture a hole from the valence-band top, which frees 1.22 eV. The atoms then move, by 1.7 amu^½ Å in mass-weighted distance, and give 0.19 eV to phonons, so the emission peaks at 1.04 eV. Of that relaxation, 0.03 eV is the correction for the cell's size, mostly for the ions' polarisation beyond it. The motion and its forces are only those within the cell. By the forces that set off that motion, the phonons' mean energy is 48 meV, and so the Huang–Rhys factor is 3.9. That makes the band 0.22 eV wide at half its height in the cold, and 0.26 eV at 300 K. The two states' parabolas cross 1.4 eV up, which is the classical barrier to capture without light. Any error in HSE06's gap passes into these energies. This capture is at the level (0/−1), 1.22 eV above the valence-band top and 0.65 eV below the conduction-band bottom. That isn't among the levels above, since the state at a charge of 0 misses being stable by 0.06 eV where it comes nearest. In that state, with one unpaired electron and 59% of the atoms' spin on two P, it has 1 P at 2.08 Å, 1 Si at 2.12 Å and 1 Be at 2.48 Å, and one P atom has moved 0.8 Å away from it. Stiff modes rule the phonons' mean energy, so the Huang–Rhys factor is a lower bound. In our tests in GaN, this method's emission peaks were 0.15 to 0.9 eV too low.", "With the Fermi level at the valence-band top, the formation energy is 11.97 eV at a charge of −3. By these runs that charge is never stable, and in a larger cell the defect may not keep it.", "The size correction reaches 2.5 eV, so the energy at a charge of +3 is less sure. Each charge's spin was chosen at a k-point that splits degenerate levels, and in PBEsol unless another came close there, so a higher one may be the true one. Only its likeliest places were calculated, so a lower one may have been missed. Only the nearest neighbours are listed, so longer bonds may be left out."], "on_the_method": {"known_error": "This sort of defect wasn't checked systematically, but donors' levels deeper than 0.1 eV were 0.4 eV from measured ones on average, and anion vacancies' 0.6 eV; formation energies were 0.5 eV off for Schottky and Frenkel pairs, nearly all in halides, and a like calculation of neutral oxygen vacancies was 0.8 eV off."}}, "run_times": {"this_property": ["Our DFT code, r²SCAN single point (8 atoms, 75 k-points): 4 s on 4 vCPUs (Intel Xeon 6975P-C).", "Our DFT code, HSE06 single point with band energies (8 atoms, 147 k-points, bands at 2 k-points): 4.2 min on 16 vCPUs (Intel Xeon).", "Our DFT code, r²SCAN single point with band energies (8 atoms, 147 k-points, bands at 4 k-points): 6 s on 4 vCPUs (Intel Xeon).", "Our DFT code, r²SCAN DFPT Γ-point phonons, permittivity and Born charges with their ground state (8 atoms, 200 k-points, 600-point k-mesh for the density and further k-points of its own for the field's response): 17 s on 16 vCPUs (AMD EPYC).", "pydefect, finite-size charge corrections, 27 runs: 1 to 3 s each on 4 vCPUs (AMD EPYC), summing to 66 s.", "Its runs, timed or not, include those on the perfect crystal, and any on an element, but not those behind its hull of competing phases."]}}